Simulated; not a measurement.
{"formula": "Ta2PdS6", "space_group": "C2/m", "property": "electron–phonon coupling and superconductivity", "method": {"name": "Harmonic phonons and their coupling to the electrons by linear response in PBEsol, with spin–orbit coupling, and then the isotropic Eliashberg equations, with an assumed μ* of 0.13, the conventional value (arXiv:cond-mat/9604124), which we take at the phonons' root mean square energy", "program": "dft", "known_error": "In our tests on 11 heavy superconductors it gave 0.4 to 3.4 times the measured transition temperatures, and typically 0.8 times."}, "notes": ["The mesh of phonons stands for a supercell 12 Å wide. The electrons' smearing of 0.4 eV, with which the phonons were calculated, can hide a weak charge-density wave. For the sums over the Fermi surface, the phonons and their coupling were interpolated onto a much denser mesh.", "A transition temperature of zero means that none was found down to 0.1 K.", "It's in PBEsol since we don't run r²SCAN's linear response with spin–orbit coupling."], "caution": "Some of these results are doubtful; see the notes after them.", "structure": {"cell": {"a": 11.893, "b": 3.278, "c": 9.992, "beta": 115.71}, "sites": [["Pd", "2a", 0, 0, 0], ["Ta", "4i", 0.3151, 0, 0.7059], ["S", "4i", 0.0128, 0, 0.241], ["S", "4i", 0.2172, 0, 0.1277], ["S", "4i", 0.3397, 0, 0.4592]], "relaxed_in": "r²SCAN+rVV10", "starting_structure": "a measured one from the Crystallography Open Database"}, "values": {"electron_phonon_coupling_lambda": 0.3, "lambda_by_the_element_that_moves": {"Pd": 0.07, "Ta": 0.06, "S": 0.17}, "three_lowest_branches_share_of_lambda_percent": 40, "most_strongly_coupled_share_of_the_zone_that_gives_half_of_lambda_percent": 13, "superconducting_temperature_K": 0.0, "superconducting_temperature_at_other_mu_star_K": {"0.10": 0, "0.16": 0}, "superconducting_temperature_anisotropic_K": 0.0, "sommerfeld_coefficient_with_phonon_enhancement_mJ_per_K2_per_mol_of_formula_units": 4.1, "states_of_both_spins_at_fermi_level_per_eV_per_atom": 0.15, "plasma_energy_eV": 2.2, "root_mean_square_fermi_speed_1e6_m_per_s": 0.49, "coupling_weighted_logarithmic_mean_phonon_energy_meV": 15, "coupling_weighted_root_mean_square_phonon_energy_meV": 21, "lambda_times_mean_square_phonon_energy_meV2": 140, "phonon_energy_below_which_half_of_lambda_lies_meV": 14, "highest_phonon_energy_meV": 48}, "ground_state": {"method": "r²SCAN+rVV10", "program": "dft", "energy_above_hull_meV_per_atom": 0, "magnetic_order": "none"}, "notes_on_the_results": {"notes": ["The values aren't for the structure given, but for the one to which it relaxes again in PBEsol without dispersion forces or spin–orbit coupling, where its volume is 0.7% smaller and its cell's proportions change by 3%.", "The density of states is averaged over much less than 0.1 eV, and a mean over that range differs from it.", "With an eighth of the points on the mesh for the Fermi surface, λ comes out 4% higher. The full mesh's density of states is within 3% of the converged one. The phonons' own mesh wasn't refined. At q = (0, 0, 0.5), q = (0.5, 0.5, 0) and q = (1, 0, −0.5) in the reciprocal axes of the cell that is given, where a distortion would double the primitive cell, the phonons are merely interpolated, so an instability there could be missed.", "The remaining notes are on the crystal's structure and ground state.", "The ground state's bands, in r²SCAN+rVV10, touch or overlap only slightly, and that functional can close a real gap."]}, "run_times": {"this_property": ["PBEsol single point (9 atoms, 54 k-points): 6 s on 4 vCPUs (Intel Xeon).", "PBEsol relaxation, 2 runs (9 atoms): 5 s (525 k-points, 3 steps) and 6 s (225 k-points, 8 steps) on 16 vCPUs (AMD EPYC).", "PBEsol+SOC DFPT electron–phonon coupling with its ground state, Boltzmann resistivity and Eliashberg equations (9 atoms, 324 k-points, 12-point q-mesh, 6,144-point fine k- and q-mesh): 1.9 h on 60 vCPUs (Intel Xeon).", "Together these used 113 vCPU-hours."]}}